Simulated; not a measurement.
{"formula": "Lu3Ru2Hg", "space_group": "P4/mmm", "property": "Bader charges", "method": {"name": "r²SCAN, with Bader's analysis of the density", "program": "our DFT code", "known_error": "In our tests on over 100 crystals, our DFT code's and VASP's mean charges of an element differed by 0.01 e in the median, and by about 0.3 e at most, in perchlorates, where our DFT code's match a calculation with all the electrons."}, "notes": ["A Bader charge is not an oxidation state: in a salt it's usually smaller, and in an alloy it also counts how the atoms share the space.", "Our own script averages the atoms' charges, and gives any maximum of the density on a bond between two like atoms of a non-metal or metalloid to those atoms.", "Electrons between the atoms, as in an electride, count as an atom's unless the density has a maximum there.", "The values leave out spin–orbit coupling."], "structure": {"cell": {"a": 3.361, "c": 10.638}, "sites": [["Lu", "1a", 0, 0, 0], ["Lu", "2g", 0, 0, 0.3041], ["Ru", "2h", 0.5, 0.5, 0.159], ["Hg", "1d", 0.5, 0.5, 0.5]], "relaxed_in": "r²SCAN", "starting_structure": "a calculated one from the Open Quantum Materials Database"}, "values": {"mean_charges_e": {"Lu": 1.46, "Ru": -1.64, "Hg": -1.1}, "mean_basin_volumes_Å3": {"Lu": 14.6, "Ru": 24.1, "Hg": 28.2}}, "ground_state": {"method": "r²SCAN", "program": "our DFT code", "energy_above_hull_meV_per_atom": 0, "magnetic_order": "none"}, "run_times": {"this_property": ["Our DFT code, r²SCAN single point with Bader charges (6 atoms, 726 k-points): 27 s on 4 vCPUs (Intel Xeon)."]}}